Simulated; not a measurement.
{"formula": "ScInO3", "space_group": "R-3", "property": "point defect", "of": {"defect": "Mg on In's site"}, "method": {"name": "HSE06 supercell at one k-point, with the atoms held where r²SCAN left them after a search in PBEsol, and corrected for its size", "program": "VASP 6.6.1, with our DFT code for the band gap and the permittivities, and pydefect 0.10.1 for the correction", "known_error": "Only two deep acceptors' levels were checked, which were 0.06 and 0.13 eV deeper than measured; it binds localised holes less deeply than our study in r²SCAN, by up to 2 eV in the widest gaps."}, "notes": ["Charges from +1 to −1 were calculated, in a supercell of 60 atoms whose images lie 9.6 Å apart. There, at one mean-value k-point, away from Γ, VASP relaxed nine defect structures with PBEsol, and then, with r²SCAN, the best at each charge that the defect held. A relaxation stops, often at its first step in the second functional, once it is predicted to gain under 4 meV more in the first or 8 meV in the second, and that gain is counted. One that runs out of steps may have up to 50 meV left. The size correction (after Kumagai and Oba) uses a static permittivity of 14.4 to 16.0 by axis.", "Only the nearest neighbours are listed, so longer bonds may be left out.", "The remaining notes are on the crystal's structure and ground state.", "The gap in r²SCAN is typically 20 to 30% too narrow, by our tests."], "caution": "Some of these results are doubtful; see the notes after them.", "values": {"host_band_gap_eV": 4.88, "stable_charges": [0, -1], "further_charges_may_be_stable": true, "transition_levels": [{"charges": "0/-1", "above_valence_band_eV": 0.75, "below_conduction_band_eV": 4.13}]}, "structure": {"cell": {"a": 5.418, "c": 14.408}, "sites": [["Sc", "6c", 0, 0, 0.1455], ["In", "6c", 0, 0, 0.3579], ["O", "18f", 0.0082, 0.3029, 0.7519]], "relaxed_in": "r²SCAN", "starting_structure": "a calculated one from the Open Quantum Materials Database"}, "ground_state": {"method": "r²SCAN", "program": "our DFT code", "energy_above_hull_meV_per_atom": 37, "magnetic_order": "none"}, "notes_on_the_results": {"notes": ["VASP then ran HSE06 on two of the defect's structures and on the perfect cell, with the atoms held. Those are the states that were stable in r²SCAN or might become so, and the hybrid hasn't tested any other charge. The valence-band top is the perfect cell's highest level, moved by r²SCAN's step from its k-point to the true top, and the gap of 4.9 eV is HSE06's by our DFT code.", "As the Fermi level rises through the gap, the defect's charge goes from 0 to −1. (0/−1) lies 0.75 eV above the valence-band top and 4.13 eV below the conduction-band bottom. No positive state was found to be stable in the gap (but no starting structure put a second hole into the first one's distortion).", "Counting from the valence-band top, the study from r²SCAN's energies, in the same gap, has (0/−1) at 1.04 eV. That study's energy at a charge of 0 isn't plain r²SCAN's, whose self-interaction tends to spread a carrier. The trapped hole's energy is taken from its orbital, as calculated in the same structure without that carrier.", "At a charge of −1, it has 6 O at 2.08 to 2.24 Å, where In had 6 O at 2.13 to 2.26 Å. At a charge of 0, with one unpaired electron and 75% of the atoms' spin on one O, it has 6 O at 2.07 to 2.24 Å, where In had 6 O at 2.13 to 2.26 Å.", "With self-interaction taken out, the study in r²SCAN traps a hole 1.04 eV from the valence-band top, at a charge of 0. Methods can differ by half an eV or more on such a carrier, even on one structure.", "HSE06 often makes so wide a gap too narrow, by a few tenths of an eV or, in the widest, by over 2 eV, so levels may lie further from one edge or both than is given, and one just inside the true gap may be missed."]}, "run_times": {"this_property": ["Our DFT code, r²SCAN single point (10 atoms, 98 k-points): 6 s on 4 vCPUs (Intel Xeon 6975P-C).", "Our DFT code, HSE06 single point with band energies (10 atoms, 50 k-points, bands at 2 k-points): 25 s on 16 vCPUs (AMD EPYC).", "Our DFT code, r²SCAN single point with band energies (10 atoms, 196 k-points, bands at 4 k-points): 4 s on 4 vCPUs (AMD EPYC 9R45).", "Our DFT code, r²SCAN DFPT Γ-point phonons, permittivity and Born charges with their ground state (10 atoms, 98 k-points, further k-points of its own for the field's response): 34 s on 4 vCPUs (Intel Xeon Platinum 8488C).", "pydefect, finite-size charge corrections, 16 runs: 2 to 3 s each on 4 vCPUs (AMD EPYC), summing to 35 s.", "Its runs, timed or not, include those on the perfect crystal, and the semilocal search for the defect's structures."]}}